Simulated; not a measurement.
{"film": "amorphous Ga₂O₃", "defect": "a proton", "series": "Protons in whole cells of amorphous In–Ga–Zn oxides, from film to film", "method": "Plane-wave PAW DFT in our DFT code, at the one k-point (¼, ¼, ¼) and at the film's own fixed lattice. r²SCAN found the structures, with the middle of a smooth cutoff at 330 eV in the searches and then at 540 eV. HSE06, DD-PBE0 and HISS are single points at those structures, at 510 eV. DD-PBE0 has 1/ε∞ = 0.307 of exact exchange, by the film's calculated ε∞, and HISS is a double range-separated hybrid. An even number of electrons was relaxed without spin, and then tested for a lower magnetic state in r²SCAN, but not in the hybrids. \"HSE06, relaxed\" has each structure converged again in HSE06. The search alone was at the k-point (½, ½, ½). A site is named by the metals about its O in the perfect film. The proton was relaxed from three starts on every O, and from more on the lower ones, with no anneal of the film. The hydride was relaxed in holes throughout the cell, and again about the lowest. A minimum or a hop wasn't kept if its atoms that move over 0.5 Å are 20 or more, and form a chain across the cell, and so join their own images. A glass can relax for good when it's disturbed. So at low or limiting minima the defect was undone and the film relaxed, and any gain of over 0.05 eV was added back there, and at each minimum that is nearer to that film than to the first. That test can miss a gain, so a low site may still owe some of its depth to one. It can also find a gain that a form hadn't taken, which puts that form too high. H⁻ was also searched at a few single sites of the same cell, at (¼, ¼, ¼) and with its hops. The lowest of those forms count too where, after tests for a chain and for a gain, they lie clearly under the others in r²SCAN or in a hybrid's single point. At −1, H was also searched throughout the cell as a hydroxyl beside two electrons that metals trap, mostly by drawing two metals together as the O between them made way. That search was at (¼, ¼, ¼), and passed over any form whose undoing left the glass itself lower. Each such form has its own correction for images. It had no hops, so how fast it arises is unknown. Hops between those minima were then tried in rounds, the likeliest to carry the flow first, by nudged elastic bands or from guessed saddles, and each saddle was converged and relaxed down both sides. It gets the lesser of their gains, and lies no lower than either. A converged elastic band also joins its own ends, at its top, and a low one that failed to was run longer, with twice the images. A band can step over a narrow saddle or a gain, or pass through a minimum or a hop that spans the cell, and so may join its ends too low. The search paired only minima whose O lie within 3.5 Å in the perfect film, and tried at most two hops between two O. But the film can shift two O together, so a last stage also allowed pairs whose O lie further apart, and any hop that was guessed to be low. It tried those that were likely to lower the way across, in up to six rounds. The long-range barrier is the top of the lowest way that was found from a site to its own periodic image, over the cell's lowest site, without the zero-point energy. The diffusivity D is that of one defect in equilibrium on the whole periodic network, as the mean of three axes. The search aims at the lowest way in any direction, so D is often that of one channel, which repeats from cell to cell. Rates are from harmonic transition-state theory with quantum modes and no thermal expansion, times Skodje and Truhlar's tunnelling factor for a parabolic barrier. A prefactor is one saddle's rate divided by exp(−barrier/kT), so it includes the zero-point energy, which the barrier leaves out. Every method's rate has r²SCAN's prefactor, in which any other mode within 15 cm⁻¹ of zero counts as 15. The modes are the whole cell's, at the search's settings. A site's share of the time includes its vibrations' free energy, and a rate from the lowest site counts only for that site's share. Only the sites and saddles that matter most were converged at 540 eV, and have their own hybrids and modes. The rest keep the search's energies, moved as those moved on average, though a hybrid can reorder them by a few tenths of an eV. A linear fit of ours, of the hybrids' energies to interatomic distances, then picked any further minima of charge +1 that a hybrid might put under the lowest, and up to three of those were converged too. One was passed over if it lay in another relaxed film, or if its own or a neighbour's undoing showed a gain in r²SCAN, or by that fit one of over half its depth in a hybrid. No value is the fit's. It also picked saddles to converge, where their assumed heights made a hybrid's way across seem too low or too high. A step's free energy is never taken as lower than that of either end. Where unconverged minima more than halved D in that way, the weightiest were converged too. A missed hop would make D too low, and a missed deeper site too high. A real film also has rarer and deeper sites than one cell, and other defects that trap, so fewer defects should move more slowly there. A formation energy has the Fermi level at the same method's conduction edge, with the atoms at rest, counts O from ½O₂ and H from ½H₂, and has Kumagai and Oba's correction for a charge's images, as the mean over the cell's converged structures at that charge. The level is the Fermi level at which the lowest forms that were found at the two charges tie, wherever they lie in the cell. It's counted from that edge, so one in the gap is negative. D at the edge is for the Fermi level at the conduction edge, if the proton freely becomes the cell's lowest hydride or, where that was searched, its lowest hydroxyl beside two trapped electrons, which are assumed not to move. It counts H's own three modes in each. A hydride can in fact hop, which may raise it by several decades where the (+1/−1) level is in the gap, while a lower form at −1 would lower it. In, Ga and Zn count as bonded to O within 2.65, 2.35 and 2.5 Å, and to H within 2.45, 2.2 and 2.25. A bond to O is broken or made if it passes that by 0.15 Å on both sides. Each quantity is over those cells that have it. In 1 of the cells a low site came from another search, and is taken to be in equilibrium with the rest, though no hop joins it to the network.", "film's_making": "The film is modelled by 8 cubic, periodic and stoichiometric cells of 180 atoms, with no surface and no hydrogen of their own. A learned potential cooled each from a melt, at 10 K/ps from 1,900 to 700 K, at no pressure. r²SCAN relaxed the cells to zero pressure, though a cube keeps a shear stress of about 1 GPa, and aged them: it put a vacancy (neutral, and +2) or a proton at each O, or a hydride beside each metal atom, relaxed, undid that and relaxed again, and kept any form that was over 0.04 eV lower with no O–O or metal–metal bond. A wider search can still find lower ones. A sputtered or ALD film isn't made so, and its structure may differ.", "known_errors": {"sites": "In six cells of different compositions, r²SCAN's search for the proton went on with more starts at every O and about 70% more hops, which lowered the lowest site in one, by 0.06 eV. An anneal by a learned potential, of 32 ps at up to 900 K, then led to a deeper site in two, by 0.12 and 0.18 eV (9 and 15% of the long-range barrier), or in all six, by up to 0.5, if changes that span the cell count. None of those cells was of lowered density. Some of a site's depth in a hybrid may be a gain of the film's that r²SCAN lacks. The remaining tests were of defects at single sites in such films. Forms in five compositions were relaxed again in cells eight times as large, in r²SCAN at the lower cutoff and with no new search. Some bare vacancies then gave their electrons to the band, and fell by 0.4 to 1.5 eV (30% of r²SCAN's gap or more), so the small cell can hold forms that a film wouldn't. They were all three neutral ones whose filled level lay within 0.3 eV of the conduction edge, three of 13 from there to 0.7, and seven of nine at +1 within 0.6, but none of 13 deeper forms. With electrons kept at the defect, 39 levels moved by 0.05 eV (root mean square; 4% of that gap), and 81 formation energies by 0.06, but 20 others, in which more than five atoms move over 0.5 Å, by 0.18 (15%). At the same structures, 16 r²SCAN levels differed in VASP by 0.04 eV, and 40 formation energies by 0.07 (root mean squares; 3 and 5% of the gap). From each method's conduction edge, 29 levels lay on average 0.57 eV higher in r²SCAN than in the RPA with G₀W₀'s edge, and 0.40 higher in HSE06 (19 and 14% of G₀W₀'s gap). DD-PBE0's and HISS's differed from the RPA's by 2 and 5% of it (root mean squares), though their gaps are 17% wider. Those tests were made before the hydroxyl was searched at −1. With about twice the starts its energy stayed within 0.05 eV at 17 of 24 sites, fell at six, by up to 0.3 eV (about 25% of r²SCAN's gap), and rose at one, by 0.4. A site then also starts from the whole cell's other minima, which lowered about one in eight, by a median of 0.3 eV and up to 1.2. Others may be missed by as much. In cells eight times as large, 20 forms with two electrons trapped beside one H were relaxed again too. Five of the nine whose filled level lay over r²SCAN's conduction edge or within 0.3 eV of it gave them to the band, but none of 11 deeper ones. With their electrons kept, their levels moved by 0.05 eV (root mean square; 3% of r²SCAN's gap). With the hydroxyl, 13 r²SCAN levels differed in VASP by 0.02 eV (2% of the gap), and 11 lay on average 0.57 eV over the RPA's, HSE06's 0.36 over, DD-PBE0's 0.04 under and HISS's 0.06 over (19, 12, 1 and 2% of G₀W₀'s gap). The correction for images puts its whole charge at the H, which by a model of two point charges lowers its level by about 0.02 eV.", "diffusion": "In six cells of different compositions, r²SCAN's search went on with more starts at every O and about 70% more hops, but within its limits on which minima it pairs. That moved the barrier by at most 0.04 eV (3%), and D at 300 °C by at most 0.4 of a decade. An anneal by a learned potential, of 32 ps at up to 900 K, then led to a deeper site in two, by 0.12 and 0.18 eV (9 and 15% of the barrier, and about a decade in D), or in all six, by up to 0.5, if changes that span the cell count. In 14 cells the lowest site and the two weightiest saddles were converged again in a cell eight times as large, in r²SCAN at the lower cutoff and with no new search. The heights of 27 saddles moved by 0.12 eV (root mean square; 9% of the mean barrier), and by up to 0.3, while 1 didn't converge. None of those cells was of lowered density. Some of a site's depth in a hybrid may be a gain of the film's that r²SCAN lacks. The remaining tests were of single hops in such films. At the full cutoff and with opposite finite differences, 12 hops' r²SCAN prefactors moved by 0.08 of a decade (root mean square; 20%), but the harmonic approximation itself wasn't tested. At the same structures, 31 r²SCAN barriers differed in VASP by 0.05 eV (root mean square; 6%). Against the RPA at the same structures, 36 barriers of defects with H were on average 12% lower in r²SCAN, and 7 to 8% in HSE06 and DD-PBE0, while HISS's scattered by 12%. For 24 of bare vacancies, the root mean square difference was 5% in HSE06 and DD-PBE0, 10% in r²SCAN and 14% in HISS."}, "lab_check": {"sites": "We found no measured thermodynamic level or formation energy of this defect in an amorphous film, so those and their trends with composition are unchecked. r²SCAN and HSE06 make H a shallow donor in crystalline ZnO, In₂O₃ and β-Ga₂O₃, as H or muonium is observed to be, while DD-PBE0 and HISS put its (+1/−1) level 0.3 eV under β-Ga₂O₃'s conduction edge. In dense amorphous InGaZnO₄ each method makes the lowest H⁺ stabler than the lowest H⁻ up to the conduction edge, in all eight cells, and in HSE06 no neutral atom was stable at any of 58 sites, as measured carriers and muons imply. A hydroxyl beside two trapped electrons, which was searched after that check, is stabler than the cell's lowest H⁺ at the edge in one of them in DD-PBE0 and HISS, and in none in r²SCAN or HSE06. With no bar set, H⁻'s filled level there (at the 50 or so sites where it stood out from the valence band) was on average 27% shallower in HSE06 than a measured state that grows with H but may be OH's, and 3 to 6% deeper in HISS and DD-PBE0. Five of hydrogen's harmonic wavenumbers in crystalline ZnO and In₂O₃ were 5.3% from measured ones in r²SCAN (root mean square, with the stretches' anharmonicity taken out), which just misses our bar of 5%. HSE06's gap of amorphous InGaZnO₄ is 21% under measured ones, and DD-PBE0's and HISS's are 8 to 9% over.", "diffusion": "For H⁺ in crystalline In₂O₃, HSE06's diffusivity at 450 °C was 6 times the measured one, within our bar of 30 times, but its activation energy was 44% (0.21 eV) too high, which misses our bar of 25%. In amorphous InGaZnO₄, HSE06's diffusivity (a geometric mean of eight cells) was off from four measured ones by a factor of 12 (from the logarithms' root mean square), within the bar of 30, being about 12 times too low at 100 °C and 19 times too high at 400. Its activation energy was 54% (0.44 eV) over the slope through those four, which misses the bar of 25%, and the other methods' were 46 to 68% over. The search was widened after the first comparison, in which HSE06 had a factor of 14 and 61%. The four are from one study, by way of a later paper's figure, of films rich in H whose ratio we took to be 1:1:1, and don't lie on one line: deuterium's slope up to 200 °C is 0.89 eV, and H's from 300 °C is 1.29. In crystalline ZnO, where we set no bar as measured slopes disagree, HSE06's diffusivity at 300 °C was about 85 times two measured ones, which traps may lower. Models of films' anneals and transistors' drift that were built on like calculations have missed their tests against measurements."}, "density_g/cm³": 5.26, "cells": 8, "the level (+1/−1) between a cell's lowest forms, with H⁻ alone at −1, from the conduction edge, in eV": {"cells": 8, "mean": {"r²SCAN": 0.37, "HSE06": 0.16, "DD-PBE0": -0.38, "HISS": -0.24, "HSE06, relaxed": 0.13}, "standard_deviation": {"r²SCAN": 0.19, "HSE06": 0.18, "DD-PBE0": 0.18, "HISS": 0.18, "HSE06, relaxed": 0.17}, "least": {"r²SCAN": 0.09, "HSE06": -0.11, "DD-PBE0": -0.64, "HISS": -0.51, "HSE06, relaxed": -0.13}, "most": {"r²SCAN": 0.61, "HSE06": 0.37, "DD-PBE0": -0.19, "HISS": -0.06, "HSE06, relaxed": 0.33}, "note": "In one of those cells a low site came from another search, which did anneal the film."}, "the level (+1/−1) between a cell's lowest forms, with the lower of H⁻ and a hydroxyl beside two trapped electrons, from the conduction edge, in eV": {"cells": 8, "mean": {"r²SCAN": 0.24, "HSE06": 0.01, "DD-PBE0": -0.51, "HISS": -0.33, "HSE06, relaxed": -0.02}, "standard_deviation": {"r²SCAN": 0.16, "HSE06": 0.15, "DD-PBE0": 0.16, "HISS": 0.18, "HSE06, relaxed": 0.15}, "least": {"r²SCAN": 0.06, "HSE06": -0.2, "DD-PBE0": -0.73, "HISS": -0.55, "HSE06, relaxed": -0.23}, "most": {"r²SCAN": 0.45, "HSE06": 0.18, "DD-PBE0": -0.34, "HISS": -0.13, "HSE06, relaxed": 0.14}, "note": "In one of those cells a low site came from another search, which did anneal the film."}, "a cell's lowest formation energy at charge +1, with the Fermi level at the conduction edge, in eV": {"cells": 8, "mean": {"r²SCAN": -0.42, "HSE06": -0.19, "DD-PBE0": 0.3, "HISS": 0.1, "HSE06, relaxed": -0.16}, "standard_deviation": {"r²SCAN": 0.17, "HSE06": 0.17, "DD-PBE0": 0.18, "HISS": 0.21, "HSE06, relaxed": 0.15}, "least": {"r²SCAN": -0.78, "HSE06": -0.53, "DD-PBE0": -0.06, "HISS": -0.26, "HSE06, relaxed": -0.47}, "most": {"r²SCAN": -0.22, "HSE06": -0.01, "DD-PBE0": 0.52, "HISS": 0.38, "HSE06, relaxed": 0.02}, "note": "In one of those cells a low site came from another search, which did anneal the film."}, "a cell's lowest formation energy at charge −1 as H⁻, with the Fermi level at the conduction edge, in eV": {"cells": 8, "mean": {"r²SCAN": 0.32, "HSE06": 0.12, "DD-PBE0": -0.46, "HISS": -0.39, "HSE06, relaxed": 0.09}, "standard_deviation": {"r²SCAN": 0.25, "HSE06": 0.24, "DD-PBE0": 0.25, "HISS": 0.3, "HSE06, relaxed": 0.24}, "least": {"r²SCAN": -0.07, "HSE06": -0.25, "DD-PBE0": -0.82, "HISS": -0.82, "HSE06, relaxed": -0.27}, "most": {"r²SCAN": 0.59, "HSE06": 0.36, "DD-PBE0": -0.22, "HISS": -0.07, "HSE06, relaxed": 0.33}, "note": "In one of those cells a low site came from another search, which did anneal the film."}, "the long-range barrier at charge +1, in eV": {"cells": 8, "mean": {"r²SCAN": 1.3, "HSE06": 1.31, "DD-PBE0": 1.35, "HISS": 1.45, "HSE06, relaxed": 1.31}, "standard_deviation": {"r²SCAN": 0.2, "HSE06": 0.19, "DD-PBE0": 0.19, "HISS": 0.21, "HSE06, relaxed": 0.19}, "least": {"r²SCAN": 1.05, "HSE06": 1.06, "DD-PBE0": 1.11, "HISS": 1.19, "HSE06, relaxed": 1.05}, "most": {"r²SCAN": 1.67, "HSE06": 1.65, "DD-PBE0": 1.71, "HISS": 1.79, "HSE06, relaxed": 1.65}, "note": "In one of those cells a low site came from another search, which did anneal the film."}, "D's activation energy from 100 to 400 °C, in eV": {"cells": 8, "mean": {"r²SCAN": 1.22, "HSE06": 1.24, "DD-PBE0": 1.28, "HISS": 1.36, "HSE06, relaxed": 1.23}, "standard_deviation": {"r²SCAN": 0.22, "HSE06": 0.22, "DD-PBE0": 0.23, "HISS": 0.24, "HSE06, relaxed": 0.22}, "least": {"r²SCAN": 0.9, "HSE06": 0.89, "DD-PBE0": 0.95, "HISS": 1.08, "HSE06, relaxed": 0.88}, "most": {"r²SCAN": 1.54, "HSE06": 1.6, "DD-PBE0": 1.68, "HISS": 1.74, "HSE06, relaxed": 1.56}, "note": "In one of those cells a low site came from another search, which did anneal the film."}, "the formation energy at charge +1 at the top of the lowest way of hops across a cell, with the Fermi level at the conduction edge, in eV": {"cells": 8, "mean": {"r²SCAN": 0.87, "HSE06": 1.11, "DD-PBE0": 1.65, "HISS": 1.55, "HSE06, relaxed": 1.14}, "standard_deviation": {"r²SCAN": 0.12, "HSE06": 0.13, "DD-PBE0": 0.14, "HISS": 0.18, "HSE06, relaxed": 0.13}, "least": {"r²SCAN": 0.65, "HSE06": 0.85, "DD-PBE0": 1.36, "HISS": 1.17, "HSE06, relaxed": 0.87}, "most": {"r²SCAN": 1.0, "HSE06": 1.27, "DD-PBE0": 1.83, "HISS": 1.76, "HSE06, relaxed": 1.3}, "note": "In one of those cells a low site came from another search, which did anneal the film."}, "log10 of D, in cm²/s, at 100 °C": {"cells": 8, "mean": {"r²SCAN": -18.0, "HSE06": -18.3, "DD-PBE0": -18.8, "HISS": -19.8, "HSE06, relaxed": -18.3}, "standard_deviation": {"r²SCAN": 2.6, "HSE06": 2.6, "DD-PBE0": 2.7, "HISS": 2.7, "HSE06, relaxed": 2.5}, "note": "In one of those cells a low site came from another search, which did anneal the film."}, "log10 of D, in cm²/s, at 200 °C": {"cells": 8, "mean": {"r²SCAN": -14.6, "HSE06": -14.8, "DD-PBE0": -15.1, "HISS": -15.9, "HSE06, relaxed": -14.7}, "standard_deviation": {"r²SCAN": 2.0, "HSE06": 2.0, "DD-PBE0": 2.0, "HISS": 2.1, "HSE06, relaxed": 1.9}, "note": "In one of those cells a low site came from another search, which did anneal the film."}, "log10 of D, in cm²/s, at 300 °C": {"cells": 8, "mean": {"r²SCAN": -12.3, "HSE06": -12.5, "DD-PBE0": -12.8, "HISS": -13.4, "HSE06, relaxed": -12.4}, "standard_deviation": {"r²SCAN": 1.6, "HSE06": 1.6, "DD-PBE0": 1.6, "HISS": 1.7, "HSE06, relaxed": 1.5}, "note": "In one of those cells a low site came from another search, which did anneal the film."}, "log10 of D, in cm²/s, at 400 °C": {"cells": 8, "mean": {"r²SCAN": -10.7, "HSE06": -10.9, "DD-PBE0": -11.1, "HISS": -11.7, "HSE06, relaxed": -10.9}, "standard_deviation": {"r²SCAN": 1.3, "HSE06": 1.3, "DD-PBE0": 1.3, "HISS": 1.4, "HSE06, relaxed": 1.3}, "note": "In one of those cells a low site came from another search, which did anneal the film."}, "log10 of D at the edge, in cm²/s, at 100 °C": {"cells": 8, "mean": {"r²SCAN": -18.1, "HSE06": -20.4, "DD-PBE0": -33.1, "HISS": -29.6, "HSE06, relaxed": -20.6}, "standard_deviation": {"r²SCAN": 2.6, "HSE06": 3.1, "DD-PBE0": 4.6, "HISS": 5.1, "HSE06, relaxed": 3.2}, "note": "In one of those cells a low site came from another search, which did anneal the film."}, "log10 of D at the edge, in cm²/s, at 200 °C": {"cells": 8, "mean": {"r²SCAN": -14.6, "HSE06": -16.3, "DD-PBE0": -26.4, "HISS": -23.6, "HSE06, relaxed": -16.5}, "standard_deviation": {"r²SCAN": 2.0, "HSE06": 2.3, "DD-PBE0": 3.6, "HISS": 3.9, "HSE06, relaxed": 2.5}, "note": "In one of those cells a low site came from another search, which did anneal the film."}, "log10 of D at the edge, in cm²/s, at 300 °C": {"cells": 8, "mean": {"r²SCAN": -12.3, "HSE06": -13.7, "DD-PBE0": -22.0, "HISS": -19.7, "HSE06, relaxed": -13.9}, "standard_deviation": {"r²SCAN": 1.6, "HSE06": 1.8, "DD-PBE0": 2.9, "HISS": 3.1, "HSE06, relaxed": 2.0}, "note": "In one of those cells a low site came from another search, which did anneal the film."}, "log10 of D at the edge, in cm²/s, at 400 °C": {"cells": 8, "mean": {"r²SCAN": -10.7, "HSE06": -11.8, "DD-PBE0": -18.9, "HISS": -17.0, "HSE06, relaxed": -12.0}, "standard_deviation": {"r²SCAN": 1.3, "HSE06": 1.5, "DD-PBE0": 2.5, "HISS": 2.6, "HSE06, relaxed": 1.6}, "note": "In one of those cells a low site came from another search, which did anneal the film."}, "r²SCAN's_energy_at_charge_+1,_over_its_cell's_mean,_by_the_metals_about_the_O_eV": {"Ga2": "-0.54, with a standard deviation of 0.28 over 20 sites", "Ga3": "-0.01, with a standard deviation of 0.38 over 742 sites", "Ga4": "0.22, with a standard deviation of 0.45 over 68 sites"}}